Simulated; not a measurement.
{"formula": "V2WRu", "space_group": "P4/mmm", "property": "electric field gradients and quadrupole couplings", "method": {"name": "r²SCAN", "program": "dft", "known_error": "In our tests on 74 crystals, 83 quadrupole couplings of various elements lay typically 10% from the measured ones, and within 25% four times in five, though small ones can be far off."}, "notes": ["The gradients are for atoms at rest. Vzz is the tensor's principal value of largest size. A coupling is the size of eQVzz/h, for the isotope's tabulated quadrupole moment Q (Stone, IAEA, INDC(NDS)-0833, 2021).", "Spin–orbit coupling is left out, which can move the gradients at and beside W. In our tests it moved some heavy elements' by next to nothing, and Bi's in Bi₂Se₃ by over half.", "We haven't compared a gradient at W with measurement, so the known error doesn't cover it."], "caution": "Some of these results are doubtful; see the notes after them.", "structure": {"cell": {"a": 4.287, "c": 3.015}, "sites": [["V", "2e", 0, 0.5, 0.5], ["W", "1a", 0, 0, 0], ["Ru", "1c", 0.5, 0.5, 0]], "relaxed_in": "r²SCAN", "starting_structure": "a calculated one from the Alexandria database"}, "values": {"sites": {"V": {"Vzz_1e21_V_per_m2": -1.98, "asymmetry": 0.96, "Vzz_axis": "at right angles to c", "isotope": "51V", "quadrupole_coupling_size_MHz": 2.49, "highest_NQR_line_MHz": 0.48}, "W": {"Vzz_1e21_V_per_m2": -15.3, "asymmetry": 0.0}, "Ru": {"Vzz_1e21_V_per_m2": 6.55, "asymmetry": 0.0, "isotope": "101Ru", "quadrupole_coupling_size_MHz": 72.9, "highest_NQR_line_MHz": 21.9}}}, "ground_state": {"method": "r²SCAN", "program": "dft", "energy_above_hull_meV_per_atom": 19, "magnetic_order": "none"}, "notes_on_the_results": {"notes": ["By Löwdin's projections, V's d orbitals hold 3.88 electrons, and dxy + dx²−y² − (dxz + dyz)/2 − dz² is −0.20, with z along the axis of Vzz. These counts move charge from anions to cations, so they compare only between sites with like neighbours, and to about 0.03 electron. A positive imbalance makes Vzz more positive, but uneven p orbitals, which aren't counted, often outweigh it.", "At W and Ru, a coarser mesh of k-points may change the gradient by up to a quarter, or by 0.04 × 10²¹ V/m² where it is small.", "Where the asymmetry is near 1, Vzz's sign and axis say little."]}, "run_times": {"this_property": ["r²SCAN single point with electric field gradients (4 atoms, 17,576 k-points): 22 s on 16 vCPUs (Intel Xeon).", "r²SCAN single point with electric field gradients (4 atoms, 7,056 k-points): 35 s on 4 vCPUs (Intel Xeon).", "r²SCAN single point (4 atoms, 3,630 k-points): 14 s on 4 vCPUs (AMD EPYC).", "Together these used 9.1 vCPU-minutes."]}}